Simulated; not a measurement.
{"formula": "Rb2ThF6", "space_group": "P-62m", "property": "point defect", "of": {"defect": "interstitial Rb"}, "method": {"name": "HSE06 supercell at one k-point, with the atoms held where r²SCAN left them after a search in PBEsol, and corrected for its size", "program": "VASP 6.6.1, with our DFT code for the band gap and the permittivities, and pydefect 0.10.1 for the correction"}, "notes": ["Charges from +1 to −1 were calculated, in a supercell of 54 atoms whose images lie 10.3 Å apart. There, at one mean-value k-point, away from Γ, VASP relaxed six defect structures with PBEsol, and then, with r²SCAN, the best at each charge that the defect held. A relaxation stops, often at its first step in the second functional, once it is predicted to gain under 4 meV more in the first or 8 meV in the second, and that gain is counted. One that runs out of steps may have up to 50 meV left. The size correction (after Kumagai and Oba) uses a static permittivity of 5.9 to 11.5 by axis.", "Only its likeliest places were calculated, so a lower one may have been missed. Only the nearest neighbours are listed, so longer bonds may be left out.", "The remaining notes are on the crystal's structure and ground state.", "The gap of a halide in r²SCAN is typically 25 to 35% too narrow, by our tests."], "caution": "Some of these results are doubtful; see the notes after them.", "values": {"host_band_gap_eV": 8.72, "stable_charges": [1, 0], "further_charges_may_be_stable": true, "transition_levels": [{"charges": "+1/0", "above_valence_band_eV": null, "below_conduction_band_eV": null}]}, "structure": {"cell": {"a": 6.854, "c": 3.837}, "sites": [["Rb", "2c", "1/3", "2/3", 0], ["Th", "1b", 0, 0, 0.5], ["F", "3f", 0.2201, 0, 0], ["F", "3g", 0.6657, 0, 0.5]], "relaxed_in": "r²SCAN", "starting_structure": "a measured one from the Crystallography Open Database"}, "ground_state": {"method": "r²SCAN", "program": "our DFT code", "energy_above_hull_meV_per_atom": 0, "magnetic_order": "none"}, "notes_on_the_results": {"notes": ["VASP then ran HSE06 on two of the defect's structures and on the perfect cell, with the atoms held. Those are the states that were stable in r²SCAN or might become so, and the hybrid hasn't tested any other charge. The valence-band top is the perfect cell's highest level, moved by r²SCAN's step from its k-point to the true top, and the gap of 8.7 eV is HSE06's by our DFT code. These values leave out spin–orbit coupling, which narrows the ground state's gap by 0.04 eV.", "As the Fermi level rises through the gap, the defect's charge goes from +1 to 0. (+1/0) isn't settled: at a charge of 0, the study in r²SCAN, with self-interaction taken out, traps its electron, and the hybrid binds it less than that study does, and by under 0.6 eV if at all, on a structure from that study. It isn't known whether the defect can turn negative.", "Counting from the valence-band top, the study from r²SCAN's energies, in the same gap, has (+1/0) at 7.13 eV. That study's energy at a charge of 0 isn't plain r²SCAN's, whose self-interaction tends to spread a carrier. The trapped electron's energy is taken from its orbital, as calculated in the same structure without that carrier.", "At a charge of +1, it has 6 F at 2.64 to 2.96 Å and 2 Rb at 3.08 to 3.15 Å, and one Rb atom has moved 1.6 Å away from it.", "With self-interaction taken out, the study in r²SCAN traps an electron 1.60 eV from the conduction-band bottom, at a charge of 0. Methods can differ by half an eV or more on such a carrier, even on one structure.", "Much of the conduction-band bottom lies on Th, whose 5f levels r²SCAN misplaces, so the defect's levels are less sure than usual.", "These further numbers aren't settled. A state at a charge of 0 isn't counted, since a carrier is bound less than in r²SCAN with its self-interaction taken out. If it is counted, then by HSE06's own states, at +1 and 0, (+1/0) lies 0.07 eV inside the conduction band.", "No starting structure put a second electron into the first one's distortion, so a state with two may lie lower than any here, which would deepen its level or add one.", "HSE06 often makes so wide a gap too narrow, by a few tenths of an eV or, in the widest, by over 2 eV, so levels may lie further from one edge or both than is given, and one just inside the true gap may be missed."], "on_the_method": {"known_error": "This sort of defect wasn't checked systematically, but donors' levels deeper than 0.1 eV were 0.3 eV from measured ones on average, and anion vacancies' 0.5 eV."}}, "run_times": {"this_property": ["Our DFT code, r²SCAN single point (9 atoms, 96 k-points): 7 s on 4 vCPUs (AMD EPYC).", "Our DFT code, HSE06 single point with band energies (9 atoms, 45 k-points, bands at 3 k-points): 20 s on 16 vCPUs (AMD EPYC).", "Our DFT code, r²SCAN single point with band energies (9 atoms, 200 k-points, bands at 4 k-points): 10 s on 4 vCPUs (AMD EPYC).", "Our DFT code, r²SCAN DFPT Γ-point phonons, permittivity and Born charges with their ground state (9 atoms, 96 k-points, further k-points of its own for the field's response): 19 s on 16 vCPUs (AMD EPYC).", "pydefect, finite-size charge corrections, 12 runs: 1 to 3 s each on 4 vCPUs (AMD EPYC), summing to 24 s.", "Its runs, timed or not, include those on the perfect crystal, and the semilocal search for the defect's structures."]}}